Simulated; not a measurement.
{"formula": "LaCuOTe", "space_group": "P4/nmm", "property": "surface energy and band edges", "of": {"face": "(1 0 1)", "termination": "Te, with CuO at 0.66 Å beneath it as cut"}, "method": {"name": "r²SCAN on a slab, with HSE06 for the band edges that are marked so", "program": "dft", "known_error": "In our tests on ten faces, ionisation energies were on average 0.4 eV off in HSE06 and 0.8 in r²SCAN, and up to 1.1 and 1.7 too low (MgO), and seven faces' affinities 0.3 and 0.4 eV off on average, and up to 0.9 and 1.2; the surface energy is untested."}, "notes": ["The band edges are the crystal's own, and leave out the face's states in the gap.", "The cut breaks 9.3 La–Te (3.50 Å), 4.7 Cu–Cu (2.95 Å), 4.7 Cu–Te (2.65 Å) and 4.7 La–O (2.40 Å) bonds per nm², for the two new faces together.", "The Cu–Cu pairs were taken for bonds by their distances alone. Here those atoms are at most weakly bonded to each other, so those pairs are better read as contacts.", "The slab is bare and stoichiometric. A learned potential (PET-OMat) chose its cut and starting positions, from which r²SCAN relaxed it, with its middle held. A reconstruction may have been missed.", "The remaining notes are on the crystal's structure and ground state.", "r²SCAN puts Cu's and Ag's filled d levels too high, so such a compound's gap is typically 0.6 to 1.1 eV too narrow, and can close.", "With spin–orbit coupling a gap in r²SCAN is usually too narrow, so it needn't be nearer the real one than the gap without."], "values": {"surface_energy_J_per_m2": 0.63, "ionisation_energy_eV": 4.41, "electron_affinity_eV": 2.92, "ionisation_energy_hse06_eV": 4.86, "electron_affinity_hse06_eV": 2.65, "gap_at_face_eV": 1.12, "filled_surface_states_above_valence_top_eV": 0.36, "tensile_surface_stress_averaged_over_directions_N_per_m": 0.5, "outer_atoms_move_out_from_slab_middle_A": {"Te": 0.12}}, "structure": {"origin_choice": 2, "cell": {"a": 4.178, "c": 9.376}, "sites": [["La", "2c", 0.25, 0.25, 0.3737], ["Cu", "2a", 0.75, 0.25, 0], ["O", "2b", 0.75, 0.25, 0.5], ["Te", "2c", 0.25, 0.25, 0.8266]], "relaxed_in": "r²SCAN", "starting_structure": "a calculated one from the Materials Project", "slab": {"atoms": 40, "thickness_A": 19.1, "surface_cell": {"a": 4.18, "b": 10.26, "gamma": 90.0}}}, "ground_state": {"method": "r²SCAN", "program": "dft", "energy_above_hull_meV_per_atom": 9, "magnetic_order": "none"}, "notes_on_the_results": {"notes": ["The values leave out spin–orbit coupling, which takes the crystal's gap from 1.48 to 1.32 eV, and can move both band edges.", "Another cut of this face gives 0.63 J/m²."]}, "run_times": {"this_property": ["The learned potential PET-OMat, first guess at the structure, which DFT may not use (8 atoms): 8 s on 4 vCPUs (Intel Xeon).", "The learned potential PET-OMat, screening and relaxations of candidate slabs, 3 runs (at most 128 atoms): from 28 s (1 face) to 2.8 min (12 faces) on 16 vCPUs (Intel Xeon), summing to 3.8 min.", "r²SCAN relaxation in a fixed cell, 8 runs (cell with vacuum): from 21 s (48 atoms, 9 k-points, 2 steps) to 54 s (48 atoms, 8 k-points, 6 steps) on 16 vCPUs (AMD EPYC), summing to 4.2 min.", "r²SCAN single point, 12 runs: from 9 s (8 atoms, 80 k-points) to 57 s (24 atoms, 6 k-points, cell with vacuum) on 4 vCPUs, summing to 6.2 min.", "r²SCAN single point, 4 runs (cell with vacuum): from 22 s (40 atoms, 10 k-points) to 37 s (48 atoms, 25 k-points) on 16 vCPUs (AMD EPYC), summing to 1.9 min.", "r²SCAN single point with band energies, 4 runs (cell with vacuum): from 59 s (40 atoms, 10 k-points, bands at 21 k-points) to 90 s (48 atoms, 25 k-points, bands at 28 k-points) on 16 vCPUs (AMD EPYC), summing to 4.8 min.", "r²SCAN single point with band energies, 2 runs (8 atoms, bands at 1 k-point): 6 s (147 k-points) and 6 s (75 k-points) on 4 vCPUs (AMD EPYC).", "HSE06 single point with band energies (8 atoms, 147 k-points, bands at 2 k-points): 30 s on 16 vCPUs (AMD EPYC).", "HSE06 single point, 4 runs (cell with vacuum): from 8.4 min (24 atoms, 6 k-points) to 14 min (32 atoms, 9 k-points) on 16 vCPUs (AMD EPYC), summing to 44 min.", "Together these used 16 vCPU-hours.", "These runs were for 4 cuts of its faces together."]}}